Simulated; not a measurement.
{"formula": "V3MoO6", "space_group": "R3", "property": "a calculation that gave no result", "of": {"calculation": "magnetocrystalline anisotropy", "settings": {"functional": "r2SCAN", "self-consistent": false}}, "method": {"name": "magnetocrystalline anisotropy, for the crystal as relaxed in r²SCAN+U (U = 1 eV on V and 2.7 eV on Mo)", "program": "our DFT code"}, "notes": ["The remaining notes are on the crystal's structure and ground state.", "The gap in r²SCAN+U may be too narrow, but a U on Mo or W can also open a gap in a crystal that is really a metal.", "r²SCAN+U can choose the wrong magnetic order, or give one to a crystal that really has none.", "In r²SCAN+U, our DFT code puts Mo₂O₃, of which our lists have no measured sample, 0.2 eV per Mo below a mixture of Mo and MoO₂, while VASP, whose U acts on differently defined d orbitals, puts it 0.1 above. So the energy of a reaction in which trivalent Mo changes its valence is unsure by a few tenths of an eV per Mo, which can bear on the energy above the hull."], "structure": {"cell": {"a": 5.098, "c": 14.123}, "sites": [["V", "3a", 0, 0, 0], ["V", "3a", 0, 0, 0.1992], ["V", "3a", 0, 0, 0.5005], ["Mo", "3a", 0, 0, 0.6973], ["O", "9b", 0.0048, 0.687, 0.5975], ["O", "9b", 0.0143, 0.3066, 0.1011]], "relaxed_in": "r²SCAN+U (U = 1 eV on V and 2.7 eV on Mo)", "starting_structure": "a calculated one from the Materials Project"}, "ground_state": {"method": "r²SCAN+U", "program": "our DFT code", "energy_above_hull_meV_per_atom": 13, "magnetic_order": "antiferromagnetic"}, "notes_on_the_results": {"notes": ["The anisotropy is not settled, since the spins' response to spin–orbit coupling comes out unstable. An unstable response may be the method's fault, or the calculated collinear order may be no minimum."]}, "run_times": {"this_calculation": ["Our DFT code, r²SCAN single point with force-theorem magnetic anisotropy, stopped by an error, 3 runs (20 atoms, 81 k-points, spin-polarised): 43 to 76 s each on 16 vCPUs, summing to 2.7 min."]}}